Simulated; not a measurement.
{"formula": "Sr2TiO(PO4)2", "space_group": "Cc", "property": "point defect", "of": {"defect": "Ti on Sr's site", "site": ["Sr", "4a", 0, 0.3758, 0.5]}, "method": {"name": "HSE06 supercell at one k-point, with the atoms held where r²SCAN left them after a search in PBEsol, and corrected for its size", "program": "VASP 6.6.1, with our DFT code for the band gap and the permittivities, and pydefect 0.10.1 for the correction"}, "notes": ["Each charge's spin was chosen at a k-point that splits degenerate levels, and in PBEsol unless another came close there, so a higher one may be the true one. Only the nearest neighbours are listed, so longer bonds may be left out.", "In such a compound of Ti, HSE06's gap may be too wide as well as too narrow, and the levels' depths err with it.", "The remaining notes are on the crystal's structure and ground state.", "In a wide-gap oxide of Ti, V, Nb, Ta, Mo or W, the gap in r²SCAN is typically 0 to 15% below the measured edge of absorption, by our tests."], "caution": "Some of these results are doubtful; see the notes after them.", "values": {"host_band_gap_eV": 4.54, "stable_charges": [2, 1, 0], "further_charges_may_be_stable": true, "transition_levels": [{"charges": "+2/+1", "above_valence_band_eV": 2.16, "below_conduction_band_eV": 2.38}, {"charges": "+1/0", "above_valence_band_eV": 3.97, "below_conduction_band_eV": 0.56}]}, "structure": {"cell": {"a": 7.376, "b": 15.866, "c": 6.767, "beta": 120.54}, "sites": [["Sr", "4a", -0.0018, 0.0444, -0.0021], ["Sr", "4a", 0, 0.3758, 0.5], ["Ti", "4a", 0.2342, 0.2474, 0.2357], ["P", "4a", -0.0007, 0.1626, 0.5003], ["P", "4a", -0.0006, 0.4236, 0.0001], ["O", "4a", 0.0017, 0.2075, 0.0037], ["O", "4a", 0.11, 0.1068, 0.7135], ["O", "4a", 0.1219, 0.3643, 0.214], ["O", "4a", 0.1563, 0.2224, 0.4769], ["O", "4a", 0.1628, 0.4769, 0.9858], ["O", "4a", 0.3371, 0.0233, 0.5168], ["O", "4a", 0.3433, 0.2771, 0.0221], ["O", "4a", 0.3774, 0.1349, 0.2853], ["O", "4a", 0.3889, 0.3935, 0.7876]], "relaxed_in": "r²SCAN", "starting_structure": "a calculated one from the Materials Project"}, "ground_state": {"method": "r²SCAN", "program": "our DFT code", "energy_above_hull_meV_per_atom": 0, "magnetic_order": "none"}, "notes_on_the_results": {"notes": ["Charges from +2 to 0 were calculated, in a supercell of 84 atoms whose images lie 9.8 Å apart. There, at one mean-value k-point, away from Γ, VASP relaxed 14 defect structures with PBEsol, and then, with r²SCAN, the best at each charge that the defect held. A relaxation stops, often at its first step in the second functional, once it is predicted to gain under 4 meV more in the first or 8 meV in the second, and that gain is counted. One that runs out of steps may have up to 50 meV left. The size correction (after Kumagai and Oba) uses a static permittivity of 12 to 22 by axis. Of two sites it is on the one that is lowest at a charge of +2, by 0.45 eV in PBEsol. Its other charges were started only there, and on another site its levels may differ.", "VASP then ran HSE06 on three of the defect's structures and on the perfect cell, with the atoms held. Those are the states that were stable in r²SCAN or might become so, with any other spin that lay lowest in PBEsol but that neither of the two could hold, and the hybrid hasn't tested any other charge. The valence-band top is the perfect cell's highest level, moved by r²SCAN's step from its k-point to the true top, and the gap of 4.5 eV is HSE06's by our DFT code.", "As the Fermi level rises through the gap, the defect's charge goes from +2 to +1, then 0. (+2/+1) lies 2.16 eV above the valence-band top and 2.38 eV below the conduction-band bottom. (+1/0) lies 3.97 eV above the valence-band top and 0.56 eV below the conduction-band bottom. No negative state was found to be stable in the gap.", "Counting from the valence-band top, the study from r²SCAN's energies, in the same gap, has (+2/+1) at 2.61 eV; (+1/0) at 3.69 eV.", "At a charge of +2, it has 6 O at 1.97 to 2.12 Å, where Sr had 8 O at 2.52 to 2.73 Å (of which 2 O are now 3.12 to 3.20 Å away), and lies 0.4 Å off the site. At a charge of +1, with one unpaired electron and 97% of the atoms' spin on one Ti, it has 6 O at 2.12 to 2.23 Å, where Sr had 8 O at 2.52 to 2.73 Å (of which 2 O are now 3.11 to 3.15 Å away), and lies 0.4 Å off the site. At a charge of 0, with two unpaired electrons and 85% of the atoms' spin on one Ti, it has 8 O at 2.22 to 2.83 Å, where Sr had 8 O at 2.52 to 2.73 Å, and lies 0.3 Å off the site.", "Where Ti has a partly filled d or f shell, its levels are less sure, since its structures and spins come from semilocal functionals, and a hybrid too can misplace such a shell. No run was made at a negative charge, since the search stops where PBEsol shows no level of the defect's own for more electrons, so such a state isn't ruled out."], "on_the_method": {"known_error": "This sort of defect wasn't checked systematically, but donors' levels deeper than 0.1 eV were 0.3 eV from measured ones on average, and anion vacancies' 0.5 eV."}}, "run_times": {"this_property": ["Our DFT code, r²SCAN single point (28 atoms, 36 k-points): 34 s on 4 vCPUs (Intel Xeon).", "Our DFT code, r²SCAN single point (28 atoms, 120 k-points): 10 s on 16 vCPUs (AMD EPYC).", "Our DFT code, HSE06 single point with band energies (28 atoms, 20 k-points, bands at 1 k-point): 56 s on 16 vCPUs (AMD EPYC).", "Our DFT code, r²SCAN single point with band energies (28 atoms, 60 k-points, bands at 4 k-points): 17 s on 16 vCPUs (Intel Xeon).", "Our DFT code, r²SCAN DFPT Γ-point phonons, permittivity and Born charges with their ground state (28 atoms, 36 k-points, further k-points of its own for the field's response): 4.5 min on 16 vCPUs (Intel Xeon).", "pydefect, finite-size charge corrections, 11 runs: 2 to 3 s each on 4 vCPUs (AMD EPYC), summing to 28 s.", "Its runs, timed or not, include those on the perfect crystal, and the semilocal search for the defect's structures."]}}